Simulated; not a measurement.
{"formula": "RbAu3S2", "space_group": "P-3m1", "property": "refractive index and optical absorption", "method": {"name": "r²SCAN+rVV10 by independent particles, moved to HSE06's gap, without excitons, local fields, phonons or spin–orbit coupling", "program": "dft", "known_error": "In our tests on 54 crystals with direct gaps over 1.2 eV, it missed the refractive index measured below the gap by 3% on average, while Abbe numbers were about a quarter too high, and absorption near the edge was often only half the measured."}, "notes": ["The onsets share the error of HSE06's gap. In our tests on 150 semiconductors to which it gave 1 to 4 eV, HSE06 missed the measured gap by 0.3 eV on average, and was up to about 1 eV too narrow in ionic ones.", "The remaining notes are on the crystal's structure and ground state.", "The gap in r²SCAN+rVV10 is typically 20 to 30% too narrow, by our tests.", "With spin–orbit coupling a gap in r²SCAN+rVV10 is usually too narrow, so it needn't be nearer the real one than the gap without."], "caution": "Some of these results are doubtful; see the notes after them.", "structure": {"cell": {"a": 6.069, "c": 4.962}, "sites": [["Rb", "1a", 0, 0, 0], ["Au", "3f", 0.5, 0, 0.5], ["S", "2d", "1/3", "2/3", 0.1882]], "relaxed_in": "r²SCAN+rVV10", "starting_structure": "a calculated one, made by putting other elements into a structure from the Materials Project or the Crystallography Open Database and relaxing it with the learned potential PET-OMat"}, "values": {"refractive_index_at_long_wavelengths": 2.51, "electronic_permittivity": 6.31, "refractive_index_at_589_nm": 2.76, "refractive_index_at_589_nm_by_polarisation": {"across c": 2.89, "along c": 2.49}, "birefringence_at_long_wavelengths": 0.25, "birefringence_at_589_nm": 0.397, "abbe_number": null, "onset_of_direct_absorption_at_1_per_μm_eV": 2.73, "onset_above_band_gap_eV": 0.38, "onset_of_direct_absorption_at_10_per_μm_eV": 2.91, "direct_absorption_at_589_nm_per_μm": 0, "efficiency_of_an_ideal_solar_cell_0.5_μm_thick_by_direct_absorption_percent": 6.9}, "ground_state": {"method": "r²SCAN+rVV10", "program": "dft", "energy_above_hull_meV_per_atom": 0, "magnetic_order": "none"}, "notes_on_the_results": {"notes": ["Every transition is moved up by 0.53 eV, which makes the least direct gap 2.72 eV, as in HSE06. The band gap in HSE06 is 2.35 eV, and without phonons nothing is absorbed between the two.", "The transition across r²SCAN+rVV10's least direct gap, at A, is allowed: its Kane energy 2|p|²/m is 3.97 eV, as a mean over polarisations (5.3 across c and 1.3 along c). Several states lie at each end, and the Kane energy is summed over those at one end.", "The polarisations' onsets lie close together: their spread, from where one reaches 1 per μm to where all do, is 0.03 eV.", "Up to 10 eV, the mean ε₂, smoothed by 0.1 eV, has peaks of 10 at 3.6 eV, 8.3 at 5.9 eV and 4.5 at 8.9 eV.", "The mean index rises by 0.2944 from 656 to 486 nm, for an Abbe number of 6.0, which doesn't count, since the crystal absorbs at or near those wavelengths.", "Sunlight (AM1.5G) offers 8.3 mA/cm² above the band gap of 2.35 eV, of which a film 500 nm thick on a mirror, with no reflection at its front, absorbs 3.7 by direct transitions. With only the radiative loss of a perfect absorber with that gap, a film's efficiency would be 6.9%. With so indirect a gap a real film also absorbs with a phonon's help, as silicon does, and could be far more efficient.", "Spin–orbit coupling, which is left out, narrows the least direct gap by 0.34 eV, and may move the onsets by as much. A solar cell's efficiency could be far from this one."]}, "run_times": {"this_property": ["HSE06 single point with band energies (6 atoms, 80 k-points, bands at 6 k-points): 11 s on 16 vCPUs (AMD EPYC).", "r²SCAN+rVV10 single point with independent-particle optics (6 atoms, 150 k-points, 69 bands, k·p interpolation between the k-points): 25 s on 4 vCPUs (Intel Xeon).", "r²SCAN+rVV10 single point with independent-particle optics (6 atoms, 150 k-points, 1 k-point for the optics, 12 empty bands): 13 s on 4 vCPUs (Intel Xeon).", "Together these used 5.5 vCPU-minutes."]}}